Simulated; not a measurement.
{"molecule": "SbH2(NHtBu)", "what": "The cross section and rate for the ionisation of (tert-butylamido)dihydridoantimony by electrons, with its polarisability, in the gas", "formula": "C4H12NSb", "ligands": {"NHtBu": "tert-butylamido"}, "about": "Each species is calculated as one molecule in vacuum, in its lowest form found. Molecules are chosen to fill series, and some have never been made.", "series": ["The ions of MH2(NHtBu), in the gas", "The ions of Sb(NHtBu)X2, in the gas", "The ions of SbH2X, in the gas"], "method": {"structure": "The lowest form found of the neutral, a singlet, from starts that the learned potential OrbMol-v2 proposed. It was relaxed in ωB97X-D3(BJ), in PySCF.", "cross_section": "The binary-encounter-Bethe (BEB) model of Kim and Rudd (Phys. Rev. A 50, 3954), a formula with no fitted constant, on the binding and kinetic energies of Hartree–Fock orbitals from PySCF 2.15.1. Those are in def2-TZVP. The level with the largest share (73%) of the orbital that ωB97X-D3(BJ)'s ion lacks is moved to ωB97M-V's vertical ionisation energy, as is any that lies above that, and the others keep Hartree–Fock's energies, which are often too deep. The rates depend strongly on those levels, so they're rougher than the peak. It's the total over all the ions that a collision gives, but leaves out excitation followed by autoionisation. Orbitals of like energies are listed together. Atoms beyond Ne have that basis uncontracted, and SBKJC core potentials, after Huo and Kim (Chem. Phys. Lett. 319, 576). Ionisation from those cores is left out.", "on_G₀W₀'s_levels": "The same sum, on ωB97X-D3(BJ)'s orbitals in that basis, with their binding energies from PySCF's G₀W₀ (density-fitted, by analytic continuation), and with no level moved. Each estimates a band of the photoelectron spectrum, without spin–orbit coupling, though beyond about 20 eV a real band often breaks up into satellites. Levels that DFT puts deeper than 40 eV only keep DFT's energies, and are marked so. A level's make-up is Löwdin's, in the free atoms' orbitals.", "dipole_and_polarisability": "ωB97M-V without its VV10 term, in PySCF, with all electrons in x2c-TZVPPall and diffuse functions. The polarisability is the electronic part alone, from the dipole in small static fields."}, "checks_against_measurements": ["On 13 measured peak cross sections of main-group molecules (etchants, CO2 and halides of Si, Ga, Ge and Sn), BEB on Hartree–Fock's levels is off by a mean of 1.54 Å² (20.6%), and it misses the limits that were set beforehand (20% in values, 50% in their differences, and 85% of those with the right sign). Its mean signed error is -9.8%, and its largest is 3.71 Å². Its differences between related molecules are 38% off, and 10 of the 11 that are clearly not zero have the right sign. On those 13, BEB on G₀W₀'s levels is off by 22.7%, and misses the limits too. On 7 more (alcohols, oxides of nitrogen and C2H2), which are too few to judge, the two are off by 12.5% and 20.6%, or 16.1% and 19.5% with a rough value for SiMe4.", "The rates, and the cross sections away from the peak, aren't checked.", "On 240 measured photoelectron bands up to 20 eV, of 50 small closed-shell molecules with no metal (matched in order), G₀W₀ is off by a mean of 0.24 eV (1.6%) and at most 1.0 eV, which passes the limit of 3% that was set beforehand. On 58 measured first bands of closed shells, many with heavy atoms, G₀W₀ is off by a mean of 0.15 eV (1.3%) and at most 0.5 eV, which passes the limit of 3% that was set beforehand. Radicals' aren't checked.", "On 16 measured polarisabilities (of hydrides, halides, three metallocenes and OsO4), ωB97M-V is off by a mean of 0.31 Å³ (3.6%), which passes the limit of 6% that was set beforehand, as do its trends. It had no case like this one, so this counts as unchecked."], "vertical_ionisation_energy_eV": {"ωB97M-V": 8.51, "PBE0-D3(BJ)": 8.32, "r²SCAN-D4": 8.24, "B2GP-PLYP-D3(BJ)": 8.51, "CCSD(T)": 8.59}, "Hartree–Fock_orbitals_[binding_eV,kinetic_eV,electrons]": [[9.4, 17.1, 2], [10.0, 37.2, 2, "moved to the ionisation energy"], [12.2, 32.8, 2], [12.6, 20.6, 2], [13.0, 31.9, 2], [13.4, 31.8, 2], [13.9, 28.2, 2], [14.1, 31.2, 2], [14.8, 26.3, 2], [15.1, 27.1, 2], [16.4, 26.2, 4], [17.3, 28.9, 2], [19.6, 23.5, 2], [20.8, 27.6, 2], [25.3, 34.5, 4], [27.8, 40.3, 2], [32.0, 42.7, 2], [305.4, 435.9, 8], [422.7, 601.9, 2]], "BEB_cross_section_Å²": {"10 eV": 0.402, "12 eV": 1.19, "15 eV": 3.03, "20 eV": 7.11, "30 eV": 13.0, "50 eV": 17.5, "70 eV": 18.3, "100 eV": 17.5, "200 eV": 13.6, "500 eV": 7.83, "1000 eV": 4.71}, "its_peak": {"eV": 70, "Å²": 18.3}, "BEB_rate_coefficient_for_Maxwellian_electrons_m³_per_s": {"kT = 2 eV": {"value": 6.4e-16, "with_the_methods'_highest_and_lowest_ionisation_energies": [6.3e-16, 7e-16]}, "kT = 3 eV": {"value": 4.5e-15, "with_the_methods'_highest_and_lowest_ionisation_energies": [4.4e-15, 4.7e-15]}, "kT = 5 eV": {"value": 2.7e-14, "with_the_methods'_highest_and_lowest_ionisation_energies": [2.7e-14, 2.8e-14]}, "kT = 10 eV": {"value": 1.3e-13, "with_the_methods'_highest_and_lowest_ionisation_energies": [1.3e-13, 1.3e-13]}}, "on_G₀W₀'s_levels": {"G₀W₀_levels_[binding_eV,kinetic_eV,electrons,make-up]": [[8.8, 38.8, 2, "64% N 2p"], [9.4, 18.2, 2, "54% Sb 5p"], [11.4, 35.1, 2, "53% C 2p, 22% H 1s"], [11.9, 23.9, 2, "41% H 1s, 36% C 2p"], [12.2, 27.7, 2, "40% C 2p, 35% H 1s"], [12.6, 31.8, 2, "40% C 2p, 28% H 1s"], [13.1, 28.8, 2, "56% C 2p, 42% H 1s"], [13.2, 32.2, 2, "46% C 2p, 36% H 1s"], [14.1, 27.1, 4, "50% C 2p, 33% H 1s"], [15.2, 26.9, 4, "61% C 2p, 26% H 1s"], [16.0, 29.4, 2, "55% C 2p, 22% H 1s"], [17.9, 31.5, 2, "30% H 1s, 20% N 2p"], [18.7, 20.8, 2, "38% Sb 5s, 24% H 1s"], [22.3, 35.2, 4, "46% C 2s, 32% H 1s"], [24.1, 40.9, 2, "34% C 2s, 21% N 2s"], [27.2, 42.9, 2, "35% N 2s, 33% C 2s"], [279.5, 435.5, 8, "99% C 1s", "DFT's"], [391.6, 601.4, 2, "100% N 1s", "DFT's"]], "BEB_cross_section_Å²": {"10 eV": 0.307, "12 eV": 1.11, "15 eV": 3.46, "20 eV": 8.13, "30 eV": 14.5, "50 eV": 19.3, "70 eV": 20.0, "100 eV": 19.1, "200 eV": 14.7, "500 eV": 8.43, "1000 eV": 5.06}, "its_peak": {"eV": 68, "Å²": 20.0}, "BEB_rate_coefficient_for_Maxwellian_electrons_m³_per_s": {"kT = 2 eV": 6.5e-16, "kT = 3 eV": 4.8e-15, "kT = 5 eV": 3e-14, "kT = 10 eV": 1.5e-13}, "agreement": "Its first level, at 8.79 eV, is 3% above ωB97M-V's vertical ionisation energy. Its peak is 9% above that on Hartree–Fock's levels, and its rate at kT = 3 eV is 8% above theirs."}, "in_ωB97M-V": {"dipole_moment_D": 0.78, "mean_polarisability_Å³": 15.2}, "atoms_in_ωB97X-D3(BJ)_Å": "Sb 0.000 0.000 0.000; H 0.805 -1.319 -0.745; H -0.269 -0.922 1.408; C -1.778 -1.940 -2.573; C -2.443 -1.481 -1.266; C -3.932 -1.203 -1.516; C -2.300 -2.565 -0.196; N -1.849 -0.226 -0.768; H -0.702 -2.120 -2.421; H -1.890 -1.170 -3.355; H -2.229 -2.874 -2.947; H -4.442 -2.100 -1.903; H -4.425 -0.889 -0.583; H -4.058 -0.398 -2.259; H -1.244 -2.827 -0.027; H -2.727 -2.223 0.758; H -2.825 -3.481 -0.509; H -2.050 0.537 -1.402", "run_times": ["ωB97X-D3(BJ) relaxations of a neutral species, with its vibrations, and its single points in four functionals and with spin–orbit coupling, and its ions at that structure, its Hartree–Fock orbitals and its dipole in small fields, in PySCF (18 atoms): 472 s on 8 vCPUs (Intel Xeon).", "ωB97X-D3(BJ) single points of a neutral and its cation, with the neutral's Hartree–Fock orbitals and G0W0 levels, in PySCF (18 atoms): 66 s on 8 vCPUs (AMD EPYC)."]}